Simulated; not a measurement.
{"formula": "C5H5BF4KNO", "space_group": "Pbcm", "property": "effective masses", "method": {"name": "r²SCAN+rVV10 without spin–orbit coupling or phonons, as the bare bands' conductivity masses, averaged over each edge's carriers at 300 K", "program": "The DFT code and BoltzTraP2 26.3.1"}, "notes": ["A carrier's mass is the harmonic mean over directions.", "The distance to the next band is the least at one k-point, among the states within 0.1 eV of the edge.", "A density-of-states mass gives the effective density of states at 300 K, and can lie under the conductivity mass where a band isn't parabolic.", "Values are capped at 50 mₑ. A heavier mass is only rough, and the interpolation's noise can make it far too light.", "Coordinates of k are in the reciprocal axes of the conventional cell.", "The remaining notes are on the crystal's structure and ground state.", "The gap in r²SCAN+rVV10 is typically 20 to 30% too narrow, by our tests."], "caution": "Some of these results are doubtful; see the notes after them.", "structure": {"cell": {"a": 8.5, "b": 13.686, "c": 6.859}, "sites": [["K", "4d", 0.027, 0.19, 0.25], ["B", "4d", 0.1729, 0.425, 0.25], ["C", "4d", 0.3165, 0.9701, 0.25], ["C", "4d", 0.3592, 0.4469, 0.25], ["C", "4d", 0.4231, 0.5408, 0.25], ["C", "4d", 0.4152, 0.0502, 0.25], ["C", "4d", 0.4662, 0.3697, 0.25], ["O", "4c", 0.7963, 0.25, 0], ["N", "4d", 0.3771, 0.8799, 0.25], ["H", "4d", 0.1893, 0.978, 0.25], ["H", "4d", 0.3487, 0.6053, 0.25], ["H", "4d", 0.4243, 0.2948, 0.25], ["H", "8e", 0.2717, 0.7096, 0.5818], ["F", "4d", 0.0836, 0.5112, 0.25], ["F", "4d", 0.3503, 0.1403, 0.25], ["F", "8e", 0.1297, 0.1323, 0.5851]], "relaxed_in": "r²SCAN+rVV10", "starting_structure": "a measured one from the Crystallography Open Database"}, "values": {"electron_mass_mₑ": 20, "electron_masses_by_direction_mₑ": {"along c": 9.8, "along b": 22, "along a": "over 50"}, "electron_density_of_states_mass_mₑ": 18, "effective_density_of_conduction_states_at_300_K_per_cm3": 1.9e+21, "conduction_bottom_at": "near k = (0.5, 0, 0.33)", "distance_to_the_next_conduction_band_eV": 0.0, "hole_mass_mₑ": 3.9, "hole_masses_by_direction_mₑ": {"along c": 1.6, "along b": 6.6, "along a": "over 50"}, "hole_density_of_states_mass_mₑ": 5.5, "effective_density_of_valence_states_at_300_K_per_cm3": 3.3e+20, "valence_top_at": "Γ", "distance_to_the_next_valence_band_eV": 0.0}, "ground_state": {"method": "r²SCAN+rVV10", "program": "dft", "energy_above_hull_meV_per_atom": 268, "magnetic_order": "none"}, "notes_on_the_results": {"notes": ["Electrons, whose edge lies at a point near k = (0.5, 0, 0.33): 9.82 mₑ along c, 22.4 along b and 270 along a, with a harmonic mean of 20.0. Their density-of-states mass, with all bands and valleys, is 17.9 mₑ. At the edge's own wavevector, the next band lies 0.05 eV higher. Among the states within 0.1 eV of the edge, that vertical distance falls to zero.", "Holes, whose edge lies at Γ: 1.63 mₑ along c, 6.62 along b and 500 along a, with a harmonic mean of 3.91. Their density-of-states mass, with all bands and valleys, is 5.53 mₑ. At the edge's own wavevector, the next band lies 0.08 eV lower. Among the states within 0.1 eV of the edge, that vertical distance falls to zero."], "on_the_method": {"known_error": "We have no test on bands as narrow as its electrons' and holes', whose masses depend strongly on the functional, and whose real carriers often hop as small polarons."}}, "run_times": {"this_property": ["r²SCAN+rVV10 single point with band energies, 6 runs (72 atoms, 18 k-points): from 13 s (bands at 1 k-point) to 2.0 min (bands at 320 k-points) on 16 vCPUs (AMD EPYC), summing to 6.0 min.", "BoltzTraP2, band interpolation and Boltzmann transport (72 atoms, 12 bands, 178 irreducible k-points): 3 s on 4 vCPUs (Intel Xeon).", "Together these used 96 vCPU-minutes."]}}